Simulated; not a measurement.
{"formula": "V2OF5", "space_group": "P1", "property": "surface energy and band edges", "of": {"face": "(1 0 -2)", "terminations": ["3 F (out of O2F4), with 5 F at 1.41 Å beneath it as cut", "O2F (out of O2F4), with V2F6 at 1.49 Å beneath it as cut"]}, "method": {"name": "r²SCAN+U (U = 1 eV on V) on a slab", "program": "dft"}, "notes": ["The cut shares one plane's atoms unevenly between the two sides, and a face that ends in a whole plane can have very different values.", "The cut breaks 4.9 V–F (1.90 to 2.00 Å) and 2.4 V–O (1.93 to 1.94 Å) bonds per nm², for the two new faces together.", "The slab's two sides differ, so its energy and stress are their means, and any pair of numbers is in the order of the terminations.", "With a U, the d or f electrons at a face may have several states, and no other was sought.", "The slab is bare and stoichiometric. A learned potential (PET-OMat) chose its cut.", "The remaining notes are on the crystal's structure and ground state.", "In our tests on five chlorides and bromides, the gap in r²SCAN with a U was up to 1.5 eV too narrow. We have tested no fluoride, whose gap may be several eV too narrow.", "r²SCAN+U can choose the wrong magnetic order, or give one to a crystal that really has none."], "caution": "Some of these results are doubtful; see the notes after them.", "structure": {"cell": {"a": 5.137, "b": 5.326, "c": 12.572, "alpha": 88.12, "beta": 89.51, "gamma": 61.28}, "sites": [["V", "1a", 0, 0, 0], ["V", "1a", 0.0073, 0.0062, 0.4883], ["V", "1a", 0.2976, 0.3724, 0.1596], ["V", "1a", 0.3248, 0.3466, 0.6648], ["V", "1a", 0.6417, 0.6897, 0.333], ["V", "1a", 0.6885, 0.6628, 0.821], ["O", "1a", 0.0941, 0.656, 0.0844], ["O", "1a", 0.2467, 0.8818, 0.3903], ["O", "1a", 0.9312, 0.5388, 0.7254], ["F", "1a", 0.064, 0.4758, 0.2861], ["F", "1a", 0.1288, 0.1323, 0.1195], ["F", "1a", 0.1874, 0.2234, 0.5468], ["F", "1a", 0.2582, 0.685, 0.5854], ["F", "1a", 0.387, 0.8237, 0.9413], ["F", "1a", 0.3938, 0.0069, 0.7453], ["F", "1a", 0.4619, 0.4734, 0.7838], ["F", "1a", 0.542, 0.5281, 0.2167], ["F", "1a", 0.5826, 0.0137, 0.2486], ["F", "1a", 0.6034, 0.1868, 0.0534], ["F", "1a", 0.7106, 0.3528, 0.4174], ["F", "1a", 0.7364, 0.1431, 0.6116], ["F", "1a", 0.7777, 0.8183, 0.4513], ["F", "1a", 0.8486, 0.8959, 0.8807], ["F", "1a", 0.9141, 0.3657, 0.9243]], "relaxed_in": "r²SCAN+U (U = 1 eV on V)", "starting_structure": "a calculated one from the Materials Project", "slab": {"atoms": 120, "thickness_A": 18.4, "surface_cell": {"a": 5.33, "b": 15.4, "gamma": 89.9}}}, "values": {"mean_surface_energy_J_per_m2": null, "ionisation_energy_eV": null, "electron_affinity_eV": null}, "ground_state": {"method": "r²SCAN+U", "program": "dft", "energy_above_hull_meV_per_atom": 0, "magnetic_order": "ferromagnetic", "kind_of_order_is_decided_in_this_method": false}, "notes_on_the_results": {"notes": ["Those differ slightly, which adds to the error of any difference between the runs, and can by itself fail a check.", "As cut, the slab has an electric field inside, from a polar cut or from charge that passes between its sides, and it wasn't relaxed. Another termination of this face needn't have one. Such a field tilts a slab's levels, and makes its energy depend on its thickness. So its figures are unreliable, and none is given as a value.", "The remaining notes are on the crystal's structure and ground state.", "The magnetic order is undecided, since the lowest states are too close to rank with confidence.", "The gap depends on the order: in r²SCAN+U and on the same k-points, another state, with a net moment of 1.0 μB per formula unit, has a gap that is 0.12 eV wider."], "on_the_method": {"known_error": "None applies, since it gives no value."}}, "run_times": {"this_property": ["The learned potential PET-OMat, first guess at the structure, which DFT may not use (24 atoms): 18 s on 4 vCPUs (AMD EPYC).", "The learned potential PET-OMat, screening and relaxations of candidate slabs, 5 runs (at most 96 atoms): from 1.8 min (1 face) to 9.7 min (16 faces) on 16 vCPUs, summing to 18 min.", "r²SCAN+U single point, 16 runs (spin-polarised): from 15 s (24 atoms, 48 k-points) to 17 min (120 atoms, 8 k-points, cell with vacuum) on 16 vCPUs, summing to 89 min.", "r²SCAN+U single point, 4 runs (120 atoms, spin-polarised, cell with vacuum): from 20 min (44 k-points) to 1.7 h (55 k-points) on 32 vCPUs, summing to 3.5 h.", "r²SCAN+U single point, unfinished (120 atoms, 44 k-points, spin-polarised, cell with vacuum): 48 min on 32 vCPUs (Intel Xeon).", "r²SCAN+U single point (48 atoms, 121 k-points, spin-polarised, cell with vacuum): 68 min on 32 vCPUs (AMD EPYC).", "r²SCAN+U relaxation in a fixed cell, 5 runs (spin-polarised): from 35 s (24 atoms, 48 k-points, 6 steps) to 22 min (72 atoms, 8 k-points, cell with vacuum, 31 steps) on 16 vCPUs, summing to 59 min.", "r²SCAN+U single point, with its SCF unconverged, 2 runs (120 atoms, 8 k-points, spin-polarised, cell with vacuum): 60 to 83 min each on 32 vCPUs.", "r²SCAN+U single point, out of memory (120 atoms, 8 k-points, spin-polarised, cell with vacuum): 13 s on 32 vCPUs (Intel Xeon).", "r²SCAN+U single point with band energies (24 atoms, 24 k-points, bands at 1 k-point, spin-polarised): 15 s on 16 vCPUs (AMD EPYC).", "HSE06 single point with band energies (24 atoms, 24 k-points, bands at 3 k-points, spin-polarised): 2.7 min on 16 vCPUs (AMD EPYC).", "Together these used 296 vCPU-hours.", "These runs were for 7 cuts of its faces together."]}}